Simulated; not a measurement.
{"formula": "Sr2SI2", "space_group": "R-3m", "property": "band gap", "method": {"name": "HSE06, without phonons or spin–orbit coupling, but for the values that name the coupling", "program": "dft", "known_error": "In our tests on 150 semiconductors to which it gave 1 to 4 eV, HSE06 missed the measured gap by 0.3 eV on average, and was up to about 1 eV too narrow in ionic ones."}, "notes": ["The change that spin–orbit coupling makes to the gap is from HSE06 made self-consistent with it.", "In our tests on 16 gaps under 4 eV, HSE06 with the coupling was 0.2 eV narrower than measured on average, and it can be 1 eV narrower in an ionic crystal.", "Coordinates of k are in the reciprocal axes of the conventional cell."], "structure": {"cell": {"a": 4.46, "c": 32.003}, "sites": [["Sr", "6c", 0, 0, 0.3857], ["S", "3a", 0, 0, 0], ["I", "6c", 0, 0, 0.2199]], "relaxed_in": "r²SCAN+rVV10", "starting_structure": "a calculated one from the Alexandria database"}, "values": {"band_gap_eV": 3.9, "gap_type": "indirect", "valence_top_at": "Γ", "conduction_bottom_at": "zone-boundary point k = (0.5, 0, 0.5)", "least_direct_gap_eV": 4.39, "least_direct_gap_at": "zone-boundary point k = (0.5, 0, 0.5)", "band_gap_with_spin_orbit_eV": 3.62, "least_direct_gap_with_spin_orbit_eV": 4.1}, "ground_state": {"method": "r²SCAN+rVV10", "program": "dft", "energy_above_hull_meV_per_atom": 42, "band_gap_eV": 3.32, "band_gap_with_spin_orbit_eV": 3.07, "magnetic_order": "none"}, "run_times": {"this_property": ["HSE06 single point with band energies, 2 runs (5 atoms): 9 s (25 k-points, bands at 1 k-point) and 20 s (49 k-points, bands at 3 k-points) on 16 vCPUs (Intel Xeon).", "HSE06+SOC single point with band energies (5 atoms, 25 k-points, bands at 1 k-point): 61 s on 16 vCPUs (Intel Xeon).", "Together these used 24 vCPU-minutes."]}}